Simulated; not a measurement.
{"formula": "HgAu2Te2", "space_group": "C2/m", "property": "Mössbauer parameters", "of": {"nucleus": "197Au"}, "method": {"name": "r²SCAN+rVV10", "program": "dft", "known_error": "Those of linear gold(I) were 11 to 38% too small, and those of square-planar gold(III) up to 1.9 mm/s off, most of all where the measured one is near zero."}, "notes": ["Spin–orbit coupling is left out, which can move the gradients at and beside Hg, Au and Te. In our tests it moved some heavy elements' by next to nothing, and Bi's in Bi₂Se₃ by over half.", "The line was fitted to shifts from −1.47 to +2.45 mm/s, so one outside that range may be further off.", "The remaining notes are on the crystal's structure and ground state.", "Without spin–orbit coupling, a narrow gap in r²SCAN+rVV10 of a compound of Sb, Te, Hg or Tl can be too wide as well as too narrow."], "caution": "The crystal's structure or ground state is in some doubt; see the notes after the results.", "structure": {"cell": {"a": 8.704, "b": 7.736, "c": 4.703, "beta": 114.1}, "sites": [["Hg", "2a", 0, 0, 0], ["Au", "4f", 0.25, 0.25, 0.5], ["Te", "4i", 0.2878, 0, 0.8951]], "relaxed_in": "r²SCAN+rVV10", "starting_structure": "a calculated one from the Alexandria database"}, "values": {"sites": {"Au": {"isomer_shift_mm_per_s": null, "quadrupole_splitting_mm_per_s": -4.89, "Vzz_1e21_V_per_m2": -45.9, "asymmetry": 0.18, "Vzz_axis": "towards a neighbouring Te"}}}, "ground_state": {"method": "r²SCAN+rVV10", "program": "dft", "energy_above_hull_meV_per_atom": 69, "magnetic_order": "none"}, "notes_on_the_results": {"notes": ["The parameters are for atoms at rest. Velocities are for the γ ray of 77.3 keV. The splitting has the sign of eQVzz, for the ground level's tabulated quadrupole moment Q of +547 mb (Stone, IAEA, INDC(NDS)-0833, 2021).", "At Au the isomer shift comes out as +2.93 mm/s.", "By Löwdin's projections in the DFT code, Au's d orbitals hold 9.76 electrons, and dxy + dx²−y² − (dxz + dyz)/2 − dz² is +0.16, with z along the axis of Vzz. These counts move charge from anions to cations, so they compare only between sites with like neighbours, and to about 0.03 electron. A positive imbalance makes Vzz more positive, but uneven p orbitals, which aren't counted, often outweigh it.", "The isomer shift is against a source in Pt, from the density at the nucleus by a straight line that is fitted to the measured shifts of 12 sites. It misses those by nearly a fifth of their range, so the shift isn't given as a value.", "The remaining notes are on the crystal's structure and ground state.", "The crystal's relaxation moved far from the starting structure.", "The crystal's strongest bonds, judged by their lengths, formed layers before its relaxation, and now form a three-dimensional network."]}, "run_times": {"this_property": ["r²SCAN+rVV10 single point with electric field gradients (5 atoms, 288 k-points): 12 s on 4 vCPUs (Intel Xeon).", "r²SCAN+rVV10 single point (5 atoms, 288 k-points): 34 s on 4 vCPUs (Intel Xeon).", "Together these used 3.1 vCPU-minutes."]}}